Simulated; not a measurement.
{"formula": "CuRh2S4", "space_group": "Fd-3m", "property": "band gap", "method": {"name": "HSE06, without phonons or spin–orbit coupling", "program": "dft", "known_error": "In our tests HSE06 closed several narrow gaps, of up to 0.3 eV, and an optical one of 0.75 eV. A zero can also be false where the real crystal has a lower symmetry."}, "notes": ["The calculation keeps the crystal's symmetry, so it could miss a gap that needs orbitals or charges to order, or atoms to pair."], "structure": {"origin_choice": 2, "cell": {"a": 9.804}, "sites": [["Cu", "8a", 0.125, 0.125, 0.125], ["Rh", "16d", 0.5, 0.5, 0.5], ["S", "32e", 0.2588, 0.2588, 0.2588]], "relaxed_in": "r²SCAN", "starting_structure": "a measured one from the Crystallography Open Database"}, "values": {"band_gap_eV": 0.0}, "measured": ["Measured: band gap 0 eV (a metal, no gap)."], "ground_state": {"method": "r²SCAN", "program": "dft", "energy_above_hull_meV_per_atom": 0, "band_gap_eV": 0.0, "magnetic_order": "none"}, "run_times": {"this_property": ["HSE06 single point with band energies (14 atoms, 4×4×4 k-mesh, bands at 3 k-points): 62 s on 16 vCPUs (Intel Xeon).", "HSE06 single point (14 atoms, 4×4×4 k-mesh): 16 s on 16 vCPUs (AMD EPYC).", "Together these used 21 vCPU-minutes."]}}